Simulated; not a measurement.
{"step": "Mo((CH3)3CN)2(N(CH3)2)2* + H* → Mo((CH3)3CN)2(N(CH3)2)* + HN(CH3)2*", "covered_by": "H*, 13 in the cell, or 7.8 a nm²", "face": "Mo(321)", "about": "Part of a network of reactions for the thermal atomic layer deposition of Mo on itself. The slab was cut from the crystal at rev-vdW-DF2's lattice (a = 3.149 Å), and is 8.2 Å thick, with its lowest 45% of atoms held. It has narrow (110) terraces, between close-packed steps. In rev-vdW-DF2's tests of this slab with Cl, CO and an adatom, a finer k-mesh than the energies' moved an energy of adsorption by up to 0.02 eV (0.9%), a wider cell (where the site was the same) by 0.010 eV (0.5%), and more held layers by 0.007 eV (0.4%), where the percentages are of those energies' mean size.", "method": "Plane-wave PAW DFT in our DFT code. rev-vdW-DF2 made the structures and vibrations, from starts that learned potentials proposed, and r²SCAN+rVV10, optB88-vdW and RPBE are single points on those structures. optB88-vdW is close kin to rev-vdW-DF2, so their agreement shows little. RPBE has no dispersion, so it binds large fragments too weakly, to the slab and to each other. A star marks what is adsorbed. Energies are electronic, with no zero-point energy unless they say so. PET-MAD ran with D3 dispersion. The slab is Mo99, with its lowest 45 atoms held, in a cell of 1.67 nm² by 27.5 Å, with a dipole correction. Its k-mesh is 2×2 shifted for structures and 2×2 shifted for energies, which are extrapolated from a Gaussian smearing of 0.2 eV. Each energy had a search for lower electronic states. rev-vdW-DF2's also tested for a magnet, and the other methods have spin only where it found one. In a bond or a structure the slab's atoms are marked (s) and the layer's (l), and z is from the slab's highest atom under the layer alone. Atoms count as bonded within 1.22 times the sum of their covalent radii plus 0.1 Å, and hollows of different stacking aren't told apart. Wavenumbers are with the slab held still, so by the reduced mass the stretch of a bond to one of its atoms is too low, by up to about half where that atom is much the lighter. The layer is held still too, so the stretch of a heavy atom's bond to one of its light atoms can be several times too low. The layer's copies are spectators, and whatever the equation names is added to them. Every structure has that same count, which stay whole on the slab but are arranged anew, and its energy is taken against the layer alone, as its own search arranged it, which needn't be the lowest way. What is added can squeeze the spectators into the rest of a small cell, which can cost more than on a wide face at this coverage. Only a metal atom that is added, bare or in a complex, may bond to spectators, and not if one of its ligands is their like. Any other bond to one counts as another species, and so as another step. Whether such a layer would form, or last at a process's temperature, isn't tested here. Each reactant and product is at its lowest found, in a cell of its own with the whole layer. But Mo((CH3)3CN)2(N(CH3)2)2* was sought by landing the free molecule, so a lower form may lie behind a barrier. A path may pass through such a form, and the values still count from the given one.", "the_layer_alone_in_rev-vdW-DF2": {"copies_by_their_bonds": {"H to 2 Mo": 9, "H to 3 Mo": 4}}, "search": "The learned potential PET-MAD began 18 scans and 40 guesses with the bonds half made, tried tops in 32 further arrangements of the spectators, and refined the lowest. Another search began from a low pose of Mo((CH3)3CN)2(N(CH3)2)2* that DFT had relaxed. DFT tried only the lowest few paths, and a lower one may exist. Moves between sites, of the spectators too, are taken to be faster than the step.", "known_errors": ["Against 15 barriers of small molecules on Ru, Rh, Ir and NiAl, derived from measurements (three are those of functionals that match molecular beams, one of them RPBE), the mean absolute error was 0.41 eV (46% of the mean size) in rev-vdW-DF2, 0.50 (55%) in r²SCAN+rVV10, 0.35 (39%) in optB88-vdW and 0.16 (18%) in RPBE. On average rev-vdW-DF2 put the 7 from the gas 0.56 eV (77%) too low, the 5 splittings on the surface 0.29 eV (31%) too low and the 3 recombinations 0.28 eV (22%) too high. In rev-vdW-DF2, 29 differences between them of over 0.2 eV (0.87 on average) were 58% off, and 86% had the right sign. So rev-vdW-DF2 missed our pass mark (0.2 eV and 25%, with differences under 50% off and 85% right in sign). RPBE met it. Trends between faces are barely tested. No measured case had a halogen, a precursor or a large ligand, or was on Mo or a silicide.", "In all 26 whole reactions that were checked against tabulated enthalpies (of metal halides, carbonyls and RuO₄), all four methods put the way from the gaseous precursor to the film too far uphill, by a mean 1.6 to 1.9 eV a molecule (47% to 57% of the mean size). Their spread doesn't show this error, and how it's shared among the steps is unknown.", "That check is of clean faces. Among spectators only two values were checked, water's binding among O on Ru and CO's barrier to burning among O on Rh (with 0.44 of a layer, against the measured 0.5), and the mean absolute error was 0.18 eV (20% of the mean size) in rev-vdW-DF2, 0.33 (37%) in r²SCAN+rVV10, 0.18 (21%) in optB88-vdW and 0.27 (30%) in RPBE. These are too few for a pass.", "A lower arrangement may exist. A fragment that is no step's reactant has seldom had such a start.", "Of 161 random states and tops on covered faces, a search twice as long from another seed found one lower by over 0.1 eV for 29 (18%), by 1.12 eV at most, and only a higher one for 25. It found one for 1 of the 2 that had none.", "In 14 random cases with no spin in the narrower cells, VASP's r²SCAN+rVV10 gave the saddles' heights over their two ends within 0.008 eV of this program's on average (1.0% of their mean size), and 0.04 eV at worst."], "outcome": "The top is a saddle that was converged on DFT's forces, with a negative curvature along its mode. DFT relaxations from its two sides gave the structures before and after it. Those could stop at 0.05 eV/Å, so either may be a shelf and no true minimum. It's the highest point of a path of several stages, not all of which DFT followed.", "top_above_the_reactants_eV": {"covered": {"rev-vdW-DF2": 1.4, "r²SCAN+rVV10": 1.55, "optB88-vdW": 1.38, "RPBE": 0.97, "range": "0.58 eV, 44% of their mean size (0.17 eV without RPBE)"}}, "rates": {"about": "By transition-state theory, at kT/h over the highest in free energy of the top and the two sides, with no tunnelling, diffusion or count of equivalent paths. Where two fragments meet, a constant is per site, and is to be multiplied by both coverages. The adsorbate's atoms vibrate harmonically on a rigid slab, with imaginary modes and those under 50 cm⁻¹ raised to that, which understates the entropy of what is loosely bound. They leave out the layer's own vibrations and the entropy of its arrangements. The products apart have no energy here, so no rise to them is counted.", "°C": [200, 300, 400], "forward": {"rev-vdW-DF2_zero_point_change_to_the_top_eV": -0.03, "rev-vdW-DF2_prefactor_over_the_top_at_300_°C_per_s": "1.7e+13", "log10_rate_constant_per_s": {"rev-vdW-DF2": [-1.4, 1.2, 3.0], "r²SCAN+rVV10": [-3.0, -0.1, 1.9], "optB88-vdW": [-1.3, 1.3, 3.1], "RPBE": [3.1, 4.9, 6.2], "range": [6.1, 5.0, 4.3], "range_without_RPBE": [1.7, 1.4, 1.2]}}}, "in_rev-vdW-DF2": {"apart": {"Mo((CH3)3CN)2(N(CH3)2)2*": "Mo to 3 Mo; N to 2 Mo (×2); N to 1 Mo", "H*": "H to 2 Mo"}, "along_the_path": {"before": {"eV_against_the_top_on_the_structures_mesh": -0.83, "parting_Mo1–N34_Å": 2.25, "forming_N34–H48_Å": 2.27, "bonded": "Mo to 3 Mo; N to 1 Mo (×3); H to 3 Mo"}, "top": {"eV_against_the_top_on_the_structures_mesh": 0.0, "parting_Mo1–N34_Å": 2.41, "forming_N34–H48_Å": 1.4, "bonded": "Mo to 3 Mo; N to 1 Mo (×3); H to 1 Mo"}, "after": {"eV_against_the_top_on_the_structures_mesh": -0.72, "parting_Mo1–N34_Å": 2.54, "forming_N34–H48_Å": 1.04, "bonded": "Mo to 3 Mo; N to 1 Mo (×2)"}}, "at_the_top": {"bonds_to_the_slab_Å": {"Mo1–Mo(s)": [2.58, 2.8, 2.88], "N15–Mo(s)": [1.98], "N29–Mo(s)": [1.97], "N34–Mo(s)": [2.54], "H48–Mo(s)": [1.95]}, "own_bonds_Å": {"C2–C6": 1.54, "C6–C7": 1.54, "C6–C11": 1.53, "Mo1–N15": 1.99, "C6–N15": 1.48, "C16–C20": 1.54, "C20–C21": 1.54, "C20–C25": 1.53, "Mo1–N29": 1.99, "C20–N29": 1.48, "Mo1–N34": 2.41, "C30–N34": 1.46, "N34–C35": 1.48, "Mo1–N43": 2.01, "C39–N43": 1.45, "N43–C44": 1.45}, "bader_charge_e": -1.02, "bader_charges_e": {"Mo1": 1.38, "C2": 0.03, "C6": 0.36, "C7": 0.02, "C11": 0.01, "N15": -1.12, "C16": 0.02, "C20": 0.37, "C21": -0.03, "C25": 0.02, "N29": -1.15, "C30": 0.3, "N34": -0.99, "C35": 0.28, "C39": 0.34, "N43": -1.06, "C44": 0.34}, "work_function_eV": {"the_layer_alone": 5.14, "with_it": 3.7}, "wavenumbers_cm-1": "1190i 52 60 68 74 82 100 102 110 118 124 133 134 147 164 180 190 199 210 213 219 224 234 243 248 256 264 266 271 282 287 289 300 310 331 346 354 363 366 390 398 423 462 477 498 505 513 516 539 585 769 778 872 880 892 893 896 921 923 924 925 959 969 980 994 1003 1006 1008 1029 1049 1056 1083 1091 1120 1143 1148 1153 1178 1181 1186 1192 1199 1217 1285 1334 1336 1340 1342 1357 1368 1375 1379 1391 1395 1402 1404 1405 1408 1412 1415 1419 1420 1422 1427 1428 1431 1434 1437 1439 1442 1448 1455 1456 1472 2675 2730 2839 2848 2877 2880 2884 2884 2890 2933 2941 2944 2946 2950 2956 2965 2968 2980 2982 2984 2991 3005 3006 3009 3010 3030 3040 3049 3052 3092", "to_the_nearest_spectators_Å": ["H31–H(l) 2.16", "H8–H(l) 2.18", "H40–H(l) 2.25"], "structure_Å": "Mo1 0.00 0.00 1.96; C2 0.16 2.64 4.40; H3 0.24 1.60 4.73; H4 -0.90 2.90 4.28; H5 0.57 3.28 5.20; C6 0.95 2.86 3.10; C7 2.43 2.61 3.43; H8 3.04 2.51 2.51; H9 2.84 3.45 4.01; H10 2.55 1.69 4.00; C11 0.75 4.30 2.63; H12 -0.30 4.48 2.35; H13 1.03 5.02 3.42; H14 1.37 4.53 1.75; N15 0.51 1.93 2.05; C16 -3.30 2.02 2.94; H17 -3.73 2.30 1.97; H18 -4.00 2.31 3.74; H19 -2.36 2.58 3.06; C20 -3.03 0.50 2.97; C21 -4.34 -0.22 2.60; H22 -5.12 -0.07 3.36; H23 -4.19 -1.31 2.50; H24 -4.76 0.24 1.67; C25 -2.60 0.05 4.37; H26 -1.66 0.54 4.67; H27 -2.46 -1.04 4.41; H28 -3.36 0.31 5.12; N29 -1.98 0.19 1.98; C30 0.78 -3.22 2.11; H31 0.72 -4.21 1.60; H32 1.75 -2.75 1.89; H33 0.71 -3.44 3.18; N34 -0.33 -2.37 1.68; C35 -1.57 -2.95 2.23; H36 -2.44 -2.41 1.84; H37 -1.67 -4.02 1.98; H38 -1.56 -2.85 3.33; C39 2.98 -0.60 2.87; H40 3.24 -0.01 1.99; H41 3.36 -1.63 2.71; H42 3.53 -0.19 3.74; N43 1.55 -0.60 3.09; C44 1.19 -1.11 4.40; H45 1.53 -0.43 5.21; H46 0.10 -1.23 4.50; H47 1.66 -2.10 4.60; H48 -0.55 -2.88 0.40; Mo(s) 0.01 -1.31 -0.61; Mo(s) -1.98 0.26 0.00; Mo(s) 0.43 1.72 0.09; H(l) 1.22 -6.28 1.23; H(l) 3.77 4.13 1.25; H(l) 4.09 -0.29 -0.08"}}, "notes": ["Some of the clean face's values are from a cell of another width.", "The clean face's top is no saddle."], "doubts": ["Some of these results are doubtful; see the notes after them."], "notes_on_the_results": {"doubts": ["In rev-vdW-DF2 3 of 7 starts of Mo((CH3)3CN)2(N(CH3)2)2* on the clean face didn't stay as they were. The lowest of those became Mo((CH3)3CN)2(N(CH3)2)* + N(CH3)2*, 1.67 eV below the given state, which may be short-lived.", "Past the top the new bond has formed, but the products are still joined. DFT didn't follow the rest of the way, so the barrier may be too low."]}, "run_times": ["a search for a fragment's layers with the learned potential PET-MAD (139 atoms): 1,909 s on 16 vCPUs (AMD EPYC).", "anneals by molecular dynamics, and relaxations with a learned potential, and not DFT (112 atoms): 108 s on one shared H100.", "relaxations with a learned potential, and not DFT (112 atoms): 1 s on one shared H100.", "rev-vdW-DF2 relaxation of a slab in our DFT code, 4 runs (112 atoms): 96 to 201 s each on 16 vCPUs (Intel Xeon).", "rev-vdW-DF2 single point on a slab in our DFT code, with a search for lower electronic states, 4 runs (112 to 160 atoms): 76 to 2,171 s each on 16 vCPUs (AMD EPYC, Intel Xeon).", "a search for a fragment's poses with the learned potential PET-MAD (146 atoms): 4,624 s on 16 vCPUs (Intel Xeon).", "a search for a step's saddles with the learned potential PET-MAD, 3 runs (147 to 160 atoms): 3,267 to 11,012 s each on 16 vCPUs (AMD EPYC, Intel Xeon).", "a search for a fragment's poses among spectators with the learned potential PET-MAD (159 atoms): 2,766 s on 16 vCPUs (Intel Xeon).", "rev-vdW-DF2 search for a saddle and its ends in our DFT code, with the learned potential PET-MAD choosing the steps, 2 runs (160 atoms): 2,423 to 3,490 s each on 16 vCPUs (AMD EPYC, Intel Xeon).", "r²SCAN+rVV10 single point on a slab in our DFT code, with a search for lower electronic states, 2 runs (112 to 160 atoms): 550 to 555 s each on 16 vCPUs (AMD EPYC, Intel Xeon).", "optB88-vdW single point on a slab in our DFT code, with a search for lower electronic states, 2 runs (112 to 160 atoms): 76 to 81 s each on 16 vCPUs (AMD EPYC).", "RPBE single point on a slab in our DFT code, with a search for lower electronic states, 2 runs (112 to 160 atoms): 54 to 73 s each on 16 vCPUs (AMD EPYC).", "rev-vdW-DF2 force constants of an adsorbate by finite differences in our DFT code, 8 runs (160 atoms): 1,266 to 3,082 s each on 16 vCPUs (AMD EPYC, Intel Xeon)."]}